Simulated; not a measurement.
{"material": "amorphous Nd₀.₈Hf₀.₂O₁.₁₆N₀.₂₉ on Ge", "family": "amorphous insulators on silicon, germanium and other cubic channels", "design": {"channel": "Ge", "host": "Nd", "guest": "Hf", "share": 0.2, "nitrogen": 0.2}, "what": "one cell of amorphous Nd₀.₈Hf₀.₂O₁.₁₆N₀.₂₉", "formula": "Hf8Nd32N12O46", "method": "Quenched from the melt with the learned potential PET-MAD, which also gave the vibrations, and relaxed with its cell in r²SCAN (our DFT code). The gap with vibrations is from one snapshot, so its difference from the gap at rest is noisy. A gap is at Γ. It passes over one filled level for every 20 anions, and up to as many empty ones that are spread over fewer than ten atoms. The optical permittivity is from r²SCAN in VASP.", "check_against_measurements": {"summary": "This method failed its check, against internal photoemission from one group on 12 channels and photoemission from seven groups on silicon. Between channels, a change in the insulator's conduction edge over the channel's valence edge was 0.68 eV off (root mean square), where 0.5 was allowed and predicting no change gives 0.70. A change of insulator was 0.69 eV off for electrons, against 0.64, and 0.87 for holes, against 0.92. Without silica, both were about twice as far off as predicting no change. Against internal photoemission, the conduction edges of insulators other than silica lay 0.5 eV too low on silicon, on average, and 0.5 eV too high on germanium. Barriers for holes were 0.7 eV too high on average, and Al₂O₃'s and HfO₂'s on silicon 0.9 to 2.3 eV too high. Nine of the alloy channels weren't compared, SiGe among them. The channel's gap, which the barrier for electrons subtracts, is unchecked, as are the density, the permittivity and the bonds.", "properties": {}}, "known_limit": "Where our DFT code holds a lanthanide's 4f shell in the core, it uses pslibrary's PAW files with an added f projector. That projector was set by agreement with VASP, so a repeat in VASP isn't wholly independent.", "caveats": ["The learned potential treated Nd as La. DFT has Nd with its 4f shell in the core, so the edges leave out any 4f levels.", "By our own rule, a cell is partly crystallised if its cations' strongest Bragg peak is over half a perfect crystal's. Glassy ones have 0.15 to 0.4 of it, and some lie between.", "The hybrid's gaps of these glasses can miss those of real films by about 2 eV either way. Silica's is 9.9 eV against a measured 8.9 (Afanas'ev and Stesmans, 2000)."], "quench_ps": 14.4, "partly_crystallised": false, "density_g_cm3": 6.863, "optical_permittivity_zz": 4.599, "gap_ev": {"r2scan": 2.552, "hse06": 3.32, "dielectric_dependent_pbe0": 3.805, "dielectric_dependent_pbe0_with_vibrations": 3.776}, "cations": {"Hf": {"anions_around": 5.0, "median_bond_angstrom": 2.074}, "Nd": {"anions_around": 5.906, "median_bond_angstrom": 2.408}}, "largest_force_left_ev_angstrom": 0.063, "structure_from_learned_potential": {"lattice_angstrom": [[12.07, 0.0, 0.0], [0.0, 12.07, 0.0], [0.0, 0.0, 12.07]], "sites_fractional": [["Hf", 0.6585, 0.2837, 0.9268], ["O", 0.7935, 0.3247, 0.7014], ["N", 0.2353, 0.7514, 0.5132], ["Nd", 0.9179, 0.2067, 0.8035], ["Nd", 0.6454, 0.8865, 0.264], ["Nd", 0.4151, 0.5715, 0.7306], ["Nd", 0.9399, 0.0344, 0.2588], ["Nd", 0.3582, 0.6352, 0.2057], ["O", 0.7941, 0.5886, 0.7689], ["N", 0.549, 0.6894, 0.2697], ["O", 0.9904, 0.6336, 0.3341], ["Nd", 0.4808, 0.2406, 0.7095], ["N", 0.2518, 0.6855, 0.7603], ["Nd", 0.9169, 0.7323, 0.1559], ["N", 0.9727, 0.3328, 0.2188], ["Nd", 0.3168, 0.1235, 0.2768], ["Nd", 0.9507, 0.9912, 0.5696], ["O", 0.0013, 0.6881, 0.5771], ["Hf", 0.8987, 0.2479, 0.0898], ["Nd", 0.8648, 0.4715, 0.3182], ["O", 0.4985, 0.5388, 0.0905], ["O", 0.2035, 0.272, 0.3302], ["Nd", 0.6258, 0.6765, 0.4557], ["O", 0.41, 0.1738, 0.5201], ["Nd", 0.7829, 0.0072, 0.9991], ["Hf", 0.8914, 0.7359, 0.4456], ["O", 0.8848, 0.0034, 0.7679], ["O", 0.8043, 0.5901, 0.4906], ["Nd", 0.7682, 0.2187, 0.5424], ["Hf", 0.1366, 0.7589, 0.6611], ["Hf", 0.3984, 0.8254, 0.526], ["O", 0.2461, 0.7956, 0.1995], ["Nd", 0.847, 0.7586, 0.7364], ["O", 0.9711, 0.874, 0.385], ["Hf", 0.5091, 0.0419, 0.483], ["Nd", 0.6307, 0.9721, 0.7355], ["O", 0.114, 0.2127, 0.7993], ["Nd", 0.3444, 0.3462, 0.4485], ["O", 0.6803, 0.441, 0.2668], ["N", 0.9768, 0.1277, 0.9989], ["Nd", 0.6035, 0.7631, 0.9709], ["O", 0.474, 0.6748, 0.5687], ["O", 0.8053, 0.8281, 0.5605], ["O", 0.4731, 0.6974, 0.8588], ["O", 0.204, 0.2512, 0.564], ["Nd", 0.8944, 0.479, 0.6352], ["Nd", 0.485, 0.0705, 0.9953], ["O", 0.0233, 0.7429, 0.8106], ["O", 0.5582, 0.2595, 0.0579], ["N", 0.6145, 0.1073, 0.6013], ["O", 0.5752, 0.0738, 0.3318], ["O", 0.7759, 0.7407, 0.3241], ["Nd", 0.046, 0.2503, 0.4493], ["O", 0.0219, 0.4681, 0.8059], ["Nd", 0.2467, 0.0674, 0.598], ["Nd", 0.1454, 0.5927, 0.9103], ["N", 0.8152, 0.3326, 0.9706], ["N", 0.3442, 0.9659, 0.4262], ["O", 0.9486, 0.1781, 0.6124], ["O", 0.5105, 0.9248, 0.8807], ["N", 0.4249, 0.936, 0.6476], ["O", 0.0448, 0.8593, 0.0604], ["O", 0.2706, 0.5109, 0.3272], ["O", 0.5463, 0.373, 0.8432], ["O", 0.7392, 0.8492, 0.8723], ["Nd", 0.1418, 0.5871, 0.4488], ["O", 0.3854, 0.3956, 0.6331], ["Nd", 0.1587, 0.401, 0.1887], ["Hf", 0.6305, 0.5749, 0.1777], ["O", 0.1069, 0.0553, 0.4642], ["Nd", 0.857, 0.5226, 0.9404], ["N", 0.1249, 0.9237, 0.685], ["Nd", 0.6171, 0.248, 0.2416], ["O", 0.8704, 0.1053, 0.4153], ["O", 0.2884, 0.4595, 0.8493], ["O", 0.2194, 0.9503, 0.9369], ["Nd", 0.0369, 0.9295, 0.8673], ["O", 0.557, 0.8664, 0.4556], ["O", 0.8257, 0.9122, 0.1678], ["Nd", 0.1724, 0.8843, 0.3785], ["O", 0.3737, 0.175, 0.8572], ["O", 0.8707, 0.3628, 0.4644], ["O", 0.4426, 0.2749, 0.2925], ["N", 0.6569, 0.1257, 0.8771], ["Nd", 0.1944, 0.1588, 0.9572], ["O", 0.6106, 0.9383, 0.0834], ["N", 0.7473, 0.6412, 0.0761], ["Hf", 0.1955, 0.9173, 0.1042], ["O", 0.138, 0.0161, 0.2227], ["O", 0.3285, 0.0339, 0.1084], ["Nd", 0.3961, 0.4009, 0.9945], ["O", 0.7822, 0.1508, 0.155], ["O", 0.9991, 0.5912, 0.047], ["Nd", 0.3482, 0.8537, 0.8137], ["O", 0.0802, 0.4421, 0.5489], ["O", 0.2601, 0.5327, 0.0745], ["Nd", 0.1772, 0.3714, 0.7122], ["O", 0.2613, 0.2843, 0.0806]]}, "structure_after_r2scan": {"lattice_angstrom": [[12.123, 0.254, 0.466], [0.254, 11.752, 0.01], [0.466, 0.01, 11.824]], "sites_fractional": [["Hf", 0.6696, 0.2939, 0.8881], ["O", 0.7676, 0.3198, 0.733], ["N", 0.2328, 0.743, 0.5021], ["Nd", 0.9379, 0.217, 0.8126], ["Nd", 0.6438, 0.8855, 0.2579], ["Nd", 0.4129, 0.568, 0.732], ["Nd", 0.9325, 0.0242, 0.2633], ["Nd", 0.365, 0.6305, 0.2134], ["O", 0.7997, 0.5874, 0.7906], ["N", 0.5526, 0.6832, 0.2655], ["O", 0.9744, 0.6282, 0.3308], ["Nd", 0.467, 0.2451, 0.6994], ["N", 0.2602, 0.6991, 0.7616], ["Nd", 0.92, 0.7225, 0.1572], ["N", 0.9667, 0.3335, 0.2221], ["Nd", 0.306, 0.1244, 0.2714], ["Nd", 0.9597, 0.9938, 0.5797], ["O", 0.9969, 0.6991, 0.5831], ["Hf", 0.8973, 0.2444, 0.096], ["Nd", 0.854, 0.4681, 0.3223], ["O", 0.5042, 0.533, 0.0843], ["O", 0.192, 0.2792, 0.3233], ["Nd", 0.6207, 0.6695, 0.4484], ["O", 0.4023, 0.1763, 0.5222], ["Nd", 0.7849, 0.0082, 0.9922], ["Hf", 0.8789, 0.7482, 0.4598], ["O", 0.8927, 0.0006, 0.7871], ["O", 0.7931, 0.6049, 0.5125], ["Nd", 0.7675, 0.2155, 0.557], ["Hf", 0.1422, 0.757, 0.6624], ["Hf", 0.3926, 0.8247, 0.5169], ["O", 0.266, 0.7984, 0.2001], ["Nd", 0.8623, 0.755, 0.7477], ["O", 0.9767, 0.8734, 0.3918], ["Hf", 0.5084, 0.043, 0.4851], ["Nd", 0.6576, 0.9778, 0.7349], ["O", 0.1373, 0.1999, 0.7837], ["Nd", 0.3295, 0.3479, 0.4403], ["O", 0.6754, 0.431, 0.2737], ["N", 0.9871, 0.1243, 0.998], ["Nd", 0.6044, 0.7643, 0.9672], ["O", 0.4701, 0.6711, 0.5696], ["O", 0.8083, 0.8552, 0.5866], ["O", 0.4751, 0.6964, 0.8625], ["O", 0.1945, 0.2617, 0.5555], ["Nd", 0.8789, 0.4712, 0.6439], ["Nd", 0.4953, 0.0798, 0.9869], ["O", 0.0286, 0.7342, 0.8209], ["O", 0.5568, 0.2662, 0.0402], ["N", 0.606, 0.1132, 0.6007], ["O", 0.5875, 0.0714, 0.3297], ["O", 0.7725, 0.7617, 0.3405], ["Nd", 0.0385, 0.2533, 0.4493], ["O", 0.9904, 0.4145, 0.7957], ["Nd", 0.2385, 0.0752, 0.5992], ["Nd", 0.1665, 0.6222, 0.9369], ["N", 0.8085, 0.326, 0.9781], ["N", 0.3437, 0.9672, 0.413], ["O", 0.9432, 0.1842, 0.6223], ["O", 0.5236, 0.9265, 0.8678], ["N", 0.4077, 0.9427, 0.6352], ["O", 0.0794, 0.8171, 0.0506], ["O", 0.261, 0.5091, 0.326], ["O", 0.5332, 0.3813, 0.8253], ["O", 0.7457, 0.849, 0.8772], ["Nd", 0.1215, 0.5935, 0.4426], ["O", 0.371, 0.4041, 0.6233], ["Nd", 0.1509, 0.413, 0.1837], ["Hf", 0.6322, 0.5612, 0.1697], ["O", 0.111, 0.0616, 0.4624], ["Nd", 0.8745, 0.5105, 0.9474], ["N", 0.1207, 0.9244, 0.6818], ["Nd", 0.6113, 0.246, 0.2239], ["O", 0.8766, 0.1089, 0.4271], ["O", 0.2733, 0.4642, 0.8524], ["O", 0.2252, 0.9567, 0.9279], ["Nd", 0.0478, 0.9277, 0.873], ["O", 0.5561, 0.8616, 0.4504], ["O", 0.8349, 0.9043, 0.157], ["Nd", 0.1777, 0.8879, 0.3768], ["O", 0.3799, 0.1779, 0.8613], ["O", 0.8535, 0.3657, 0.4767], ["O", 0.4326, 0.2633, 0.2865], ["N", 0.6683, 0.1243, 0.8706], ["Nd", 0.2041, 0.1597, 0.9544], ["O", 0.6096, 0.939, 0.0774], ["N", 0.7605, 0.6356, 0.0841], ["Hf", 0.2052, 0.912, 0.0987], ["O", 0.1264, 0.0084, 0.2152], ["O", 0.3281, 0.0367, 0.0972], ["Nd", 0.398, 0.4004, 0.9891], ["O", 0.7858, 0.1432, 0.1658], ["O", 0.0162, 0.5638, 0.053], ["Nd", 0.3641, 0.8582, 0.8081], ["O", 0.0633, 0.4496, 0.5513], ["O", 0.2691, 0.5457, 0.0795], ["Nd", 0.1694, 0.379, 0.7101], ["O", 0.2571, 0.292, 0.0754]]}, "run_times": ["r²SCAN and HSE06 on the channel's crystal in our DFT code (8 atoms): 44 s on 16 vCPUs (Intel Xeon).", "melt, quench and vibrations of the glass with PET-MAD, 6 runs (98 atoms): 1,474 to 2,121 s each on 4 vCPUs (AMD EPYC).", "r²SCAN relaxation of the glass in our DFT code, 6 runs (98 atoms): 288 to 1,120 s each on 16 vCPUs (AMD EPYC, Intel Xeon).", "levels of the glass in our DFT code, once with HSE06 and twice with dielectric-dependent PBE0, 6 runs (98 atoms): 275 to 828 s each on 16 vCPUs (AMD EPYC, Intel Xeon).", "melt and quench of the insulator on the channel with PET-MAD, 10 runs (223 atoms): 652 to 1,247 s each on 16 vCPUs (AMD EPYC, Intel Xeon).", "r²SCAN relaxation of the stack in our DFT code, 10 runs (223 atoms): 467 to 997 s each on 16 vCPUs (AMD EPYC, Intel Xeon)."]}